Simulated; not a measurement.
{"formula": "Co2SiO4", "space_group": "Pnma", "property": "sound speeds, the Debye temperature, and rough estimates of the thermal conductivity", "method": {"name": "Christoffel's equation for sound, starting from the crystal as relaxed in r²SCAN", "program": "dft", "in_general": "The elastic constants, from strained cells in the ground state's own method, give the speeds and the Debye temperature. Cahill's model gives the conductivity of a glass, and Slack's formula a rough one for the crystal, with no scattering calculated and the anharmonicity guessed from Poisson's ratio. In our test on 51 measured crystals, with r²SCAN's elastic constants, Slack's was typically off by a factor of 2.6, either way. The ground state's own program gives the stresses. Our own scripts fit the elastic constants to them, and apply the published formulas."}, "structure": {"cell": {"a": 10.23, "b": 5.98, "c": 4.782}, "sites": [["Co", "4a", 0, 0, 0], ["Co", "4c", 0.2229, 0.25, 0.4926], ["Si", "4c", 0.4044, 0.25, 0.9281], ["O", "4c", 0.052, 0.25, 0.7144], ["O", "4c", 0.4078, 0.25, 0.2676], ["O", "8d", 0.1648, 0.5325, 0.2806]], "relaxed_in": "r²SCAN", "starting_structure": "a measured one from the Crystallography Open Database"}, "values": {"longitudinal_sound_speed_of_a_polycrystal_in_km/s": null, "shear_sound_speed_of_a_polycrystal_in_km/s": null, "Debye_mean_of_the_sound_speeds_in_km/s": null, "highest_sound_speed_in_any_direction_in_km/s": null, "lowest_sound_speed_in_any_direction_in_km/s": null, "acoustic_impedance_of_a_polycrystal_in_MRayl": null, "Debye_temperature_from_the_elastic_constants_in_K": null, "least_lattice_thermal_conductivity_at_300_K_by_Cahill's_model_in_W/(m_K)": null, "lattice_thermal_conductivity_at_300_K_by_Slack's_formula_in_W/(m_K)": null}, "notes_on_the_results": {"notes": ["Sound, from the elastic constants by the DFT code's r²SCAN: not settled. A strained cell lies 0.4 meV per atom higher than it would if its stress were linear in the strain, so the stresses give no reliable elastic constants. That can happen where a strain lets an open shell's orbitals or spins settle into another state, or where the crystal is near an instability."]}, "run_times": {"this_calculation": ["r²SCAN relaxation in a fixed cell for the elastic constants, with its SCF unconverged, 4 runs (28 atoms, 64 k-points, spin-polarised): 3.0 to 5.0 min each on 16 vCPUs, summing to 16 min.", "r²SCAN relaxation in a fixed cell for the elastic constants, 4 runs (28 atoms, 64 k-points, spin-polarised): from 9.3 min (8 steps) to 21 min (11 steps) on 32 vCPUs, summing to 61 min.", "r²SCAN relaxation in a fixed cell for the elastic constants, 9 runs (28 atoms, 64 k-points, spin-polarised): from 8.5 min (7 steps) to 23 min (8 steps) on 16 vCPUs, summing to 2.1 h.", "Together these used 70 vCPU-hours."]}}